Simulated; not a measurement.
{"formula": "PtCu2Al6", "space_group": "Immm", "property": "optical response and colour of a metal", "method": {"name": "r²SCAN", "program": "dft", "known_error": "In our tests on 21 metals, its reflectance near 633 nm missed the measured one by 4 percentage points in the median, but by 19 to 28 in copper, TiN and AuAl₂, and in an earlier test by 38 in VN."}, "notes": ["The spectrum is that of independent particles, without local fields or spin–orbit coupling. The free electrons' damping isn't calculated, but taken as 0.1 eV. The transitions between bands are smeared by 0.1 eV, and their lifetimes, which would smooth peaks and dips, are left out.", "A reflectance is a flat surface's at normal incidence, and the colour is that of its mirror reflection in daylight. They and ε are means over polarisations. The film is free-standing and has that mean ε, and the sunlight is AM1.5G. The sphere is far smaller than the wavelength, and a value for a range is a mean over photon energy. The dip is the lowest clear local minimum from 390 to 750 nm, and its place is only rough.", "r²SCAN puts the filled d bands of Cu too high, so any transitions from them begin too low, in a true metal by some tenths of an eV.", "The lowest plasmon is taken as the first energy at which ε₁ rises through zero with an ε₂ under 2, or under 5 if that zero is sharp. The strongest peak of energy loss can lie far higher."], "values": {"unscreened_plasma_energy_of_free_electrons_eV": 7.41, "least_unscreened_plasma_energy_over_polarisations_eV": 7.2, "polarisation_of_plasmon_and_onset": "none, as they are those of the mean ε", "lowest_plasmon_eV": 2.33, "interband_onset_eV": null, "width_of_clear_window_above_plasmon_eV": 0.0, "reflectance_percent": {"450 nm": 39, "550 nm": 45, "633 nm": 79, "650 nm": 82}, "permittivity_at_633_nm": {"ε1": -9.1, "ε2": 3.9}, "dip_in_reflectance": {"wavelength_nm": 510, "reflectance_percent": 26}, "interband_ε2": {"0.5 eV": 75, "0.75 eV": 33, "1 eV": 14, "1.25 eV": 7.8, "1.5 eV": 5.0, "2 eV": 3.2, "3 eV": 18, "5 eV": 5.4}, "plasmonic_quality_−ε1/ε2_at_633_nm": 2.3, "colour_CIELAB": {"L*": 76, "a*": 27, "b*": 14, "C*": 30}, "sunlight_absorbed_by_an_opaque_piece_percent": 26, "daylight_through_a_10_nm_film_percent": 60, "width_of_hyperbolic_range_eV": 0.0, "absorption_of_a_small_sphere_in_water_um2_per_um3": {"400 to 700 nm": 23, "700 to 1350 nm": 1.7}, "mean_interband_ε2_from_800_to_2500_nm": 22}, "structure": {"cell": {"a": 4.094, "b": 5.803, "c": 12.313}, "sites": [["Pt", "2a", 0, 0, 0], ["Cu", "4i", 0, 0, 0.3322], ["Al", "4h", 0, 0.2426, 0.5], ["Al", "8l", 0, 0.2534, 0.1686]], "relaxed_in": "r²SCAN", "starting_structure": "a guess, made by putting other elements into another crystal's structure, and relaxing or resizing it with learned potentials"}, "ground_state": {"method": "r²SCAN", "program": "dft", "energy_above_hull_meV_per_atom": 0, "magnetic_order": "none"}, "notes_on_the_results": {"notes": ["The free electrons' plasma energy is 7.41 eV (7.7 along a, 7.2 along b and 7.3 along c). With the transitions between bands, the lowest plasmon lies at 2.33 eV, where the mean ε₁ rises through zero and ε₂, with the free electrons' part, is 4.6. With such a loss a zero counts only if its width is under a fifth of its energy, and this one's width is 0.39 eV. By axis, the lowest plasmons are: none under 8 eV (a zero at 2.27 eV is too damped) along a, 2.35 eV along b and 2.39 eV along c.", "Up to 8 eV, the mean ε₂ of the transitions between bands has a local peak of 19 at 3.2 eV. It is already over 1 at 0.3 eV, the lowest energy that is looked at, so no onset is given. It is over 1 at the plasmon, so no clear window, in which it would stay under 1, opens there.", "At 633 nm, by axis, ε is −7.4 + 4.7i along a, −10 + 3.1i along b and −9.8 + 3.9i along c. Depending on the polarisation, it reflects 71% along a, 85% along b and 81% along c, a contrast of 14 points.", "Between 0.5 and 5 eV, a small sphere of it in water absorbs with its most prominent peak at 2.21 eV, where its cross-section for each volume is 62 μm² per μm³ and ε is −3.6 + 2.8i for the polarisation that absorbs most. By 5 eV that cross-section has risen further, to 82. The sphere's plasmon needs ε₁ near −3.5 and a small ε₂.", "From 3.03 eV to 3.27 eV, ε₁ is negative for one polarisation and positive for another, and that is the widest of several such stretches. But to count as hyperbolic it has to be larger in size than ε₂ in both, and no such range is 0.05 eV wide. Within that stretch it comes nearest at 3.16 eV, where ε is −2.3 + 17i along a, 2.1 + 20i along b and 2.9 + 20i along c."]}, "run_times": {"this_property": ["r²SCAN single point with independent-particle optics (9 atoms, 432 k-points, 50 empty bands, k·p interpolation between the k-points): 7.5 min on 4 vCPUs (AMD EPYC)."]}}